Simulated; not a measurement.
{"formula": "CaLaNi6Pd2B2", "space_group": "P6/mmm", "property": "relaxed structure and formation energy", "method": {"name": "r²SCAN", "program": "dft", "known_error": "On alloys and other crystals with few anions or none in our tests, it missed measured formation enthalpies by 0.05 eV per atom and volumes by 1.5% on average. Its competing phases and elements may have used any of our builds. Put on one zero, their energies agreed within 0.13 meV per atom in nine of ten, but about one magnetic run in fifty ended in another state."}, "notes": ["A learned potential took the relaxation's first steps, and DFT finished it. No distortion of lower symmetry was looked for, except any that an order of spins or orbitals brings, so the crystal may be unstable against one.", "The hull is built from a list of measured and predicted phases of these elements, in the same method. Most of those were relaxed by a learned potential and then loosely by DFT, which in a few left the potential's cell as it was.", "In our tests the cohesive energies of 22 transition metals missed by 0.4 eV per atom on average, and a compound carries its elements' errors in proportion.", "The states at the Fermi level are averaged over about 0.1 eV.", "Our list of phases has no other structure of this formula, so none was compared."], "structure": {"cell": {"a": 5.119, "c": 7.078}, "sites": [["Ca", "1a", 0, 0, 0], ["La", "1b", 0, 0, 0.5], ["Ni", "6i", 0.5, 0, 0.19], ["Pd", "2d", "1/3", "2/3", 0.5], ["B", "2c", "1/3", "2/3", 0]], "relaxed_in": "r²SCAN", "before_relaxation": {"source": "a calculated one from the Open Quantum Materials Database", "space_group": "P6/mmm", "cell": {"a": 5.152, "c": 7.156}, "sites": [["Ca", "1a", 0, 0, 0], ["La", "1b", 0, 0, 0.5], ["Ni", "6i", 0.5, 0, 0.1904], ["Pd", "2d", "1/3", "2/3", 0.5], ["B", "2c", "1/3", "2/3", 0]]}}, "values": {"formation_energy_eV_per_atom": -0.484, "energy_above_hull_meV_per_atom": 0, "cohesive_energy_eV_per_atom": 5.03, "band_gap_eV": 0.0, "states_at_fermi_level_per_eV_per_atom": 0.24, "unenhanced_sommerfeld_coefficient_mJ_per_K2_per_mol_of_atoms": 0.57, "density_g_per_cm3": 7.92, "volume_Å3_per_atom": 13.38, "magnetic_order": "none", "dimensions_of_bonding": 3, "is_polar": false, "nearest_neighbours_Å": {"Ni–B": 2.0, "Ni–Pd": 2.65, "Ca–Ni": 2.89, "La–Pd": 2.96}, "neighbours": {"Ca": "12 Ni at 2.89 Å, 6 B at 2.96 Å and 2 La at 3.54 Å", "La": "6 Pd at 2.96 Å, 12 Ni at 3.37 Å and 2 Ca at 3.54 Å", "Ni": "2 B at 2.00 Å (95° apart), 5 Ni (4 at 2.56 and 1 at 2.69 Å), 2 Pd at 2.65 Å, 2 Ca at 2.89 Å and 2 La at 3.37 Å", "Pd": "6 Ni at 2.65 Å, 3 La at 2.96 Å and 3 Pd at 2.96 Å", "B": "6 Ni at 2.00 Å and 3 Ca at 2.96 Å"}, "lowest_mixture_of_other_formulas": [{"formula": "CaLaNi8B2", "space_group": "P6/mmm", "share_of_atoms": 0.5, "formation_energy_eV_per_atom": -0.375, "structure_is_from": "OQMD"}, {"formula": "LaNi12B6", "space_group": "Cmc2_1", "share_of_atoms": 0.264, "formation_energy_eV_per_atom": -0.407, "structure_is_from": "the Materials Project"}, {"formula": "CaPd2", "space_group": "Fd-3m", "share_of_atoms": 0.125, "formation_energy_eV_per_atom": -0.716, "structure_is_from": "the Materials Project"}, {"formula": "LaPd3", "space_group": "Pm-3m", "share_of_atoms": 0.111, "formation_energy_eV_per_atom": -0.82, "structure_is_from": "the Materials Project"}], "energy_above_that_mixture_meV_per_atom": -9}, "notes_on_the_results": {"notes": ["The formation energy is relative to fcc Ca, double hcp La, ferromagnetic fcc Ni, fcc Pd (ferromagnetic in r²SCAN, unlike the real metal; the moments lower that metal by about 10 meV per Pd atom) and α-rhombohedral B.", "No lower state came from starting with parallel spins."]}, "run_times": {"relaxation_and_ground_state": ["The learned potential PET-OMat, first guess at the structure, which DFT may not use (12 atoms): 9 s on 4 vCPUs (AMD EPYC).", "r²SCAN single point, 5 runs (12 atoms): from 8 s (245 k-points, light settings) to 17 s (700 k-points) on 4 vCPUs (AMD EPYC), summing to 64 s.", "r²SCAN relaxation (12 atoms, 384 k-points, 5 steps): 11 s on 16 vCPUs (AMD EPYC).", "r²SCAN single point with band energies (12 atoms, 384 k-points, bands at 146 k-points): 17 s on 16 vCPUs (AMD EPYC).", "Together these used 12 vCPU-minutes."]}}